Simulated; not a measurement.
{"formula": "Nb5Ir", "space_group": "Cmmm", "property": "Bader charges", "method": {"name": "r²SCAN, with Bader's analysis of the density", "program": "our DFT code", "known_error": "In our tests on over 100 crystals, our DFT code's and VASP's mean charges of an element differed by 0.01 e in the median, and by about 0.3 e at most, in perchlorates, where our DFT code's match a calculation with all the electrons."}, "notes": ["Sites are numbered by element in the order of the structure's list, and are given only where an element's atoms differ by 0.05 e or more.", "A Bader charge is not an oxidation state: in a salt it's usually smaller, and in an alloy it also counts how the atoms share the space.", "Our own script averages the atoms' charges, and gives any maximum of the density on a bond between two like atoms of a non-metal or metalloid to those atoms.", "Electrons between the atoms, as in an electride, count as an atom's unless the density has a maximum there.", "The values leave out spin–orbit coupling."], "caution": "The crystal's structure or ground state is in some doubt; see the notes after the results.", "structure": {"cell": {"a": 4.603, "b": 13.726, "c": 3.271}, "sites": [["Nb", "2a", 0, 0, 0], ["Nb", "4i", 0, 0.3357, 0], ["Nb", "4j", 0, 0.1643, 0.5], ["Ir", "2c", 0.5, 0, 0.5]], "relaxed_in": "r²SCAN", "starting_structure": "a calculated one from the Alexandria database"}, "values": {"mean_charges_e": {"Nb": 0.35, "Ir": -1.77}, "charges_of_unlike_sites_e": {"Nb1": 0.71, "Nb2": 0.41, "Nb3": 0.12}, "mean_basin_volumes_Å3": {"Nb": 16.2, "Ir": 22.3}}, "ground_state": {"method": "r²SCAN", "program": "our DFT code", "energy_above_hull_meV_per_atom": 55, "magnetic_order": "none"}, "notes_on_the_results": {"notes": ["The remaining notes are on the crystal's structure and ground state.", "Another structure of this formula, one from Alexandria in space group Cmmm too but with its atoms arranged differently, lies 28 meV per atom below the crystal."]}, "run_times": {"this_property": ["Our DFT code, r²SCAN single point with Bader charges (6 atoms, 864 k-points): 39 s on 4 vCPUs (Intel Xeon)."]}}